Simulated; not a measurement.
{"property": "capture of carriers at a defect's level", "host": "α-Al₂O₃", "formula": "Al2O3", "space_group": "R-3c", "defect": "Hf on a site of Al next to Y on a site of Al", "symbol": "Hf_Al–Y_Al", "level": "(+1/0)", "series": ["Capture at the levels of Hf_Al–Y_Al in α-Al₂O₃", "Capture at the (+1/0) level of Hf_Al in α-Al₂O₃, alone and with a neighbouring defect", "Capture at the (+1/0) level of Y_Al in α-Al₂O₃, alone and with a neighbouring defect"], "method": "Every value is calculated by DFT, and not measured, in our plane-wave PAW DFT code. Each is under its method's name: the screened hybrid HSE06; DD-r²SCAN, which is r²SCAN with a share of 1/ε∞ = 0.322 of unscreened exact exchange; the middle-range hybrid HISS; or plain r²SCAN, whose gap is too narrow. The cell has 190 sites, on r²SCAN's lattice, with one mean-value k-point and smooth cutoffs centred on 510 eV (HSE06 and HISS) and 540 eV (DD-r²SCAN and r²SCAN). Each charge's start came from a search of many sites, shapes and spins in r²SCAN and HSE06, on an earlier build. HSE06 relaxed those starts. To find two states that a downhill path joins, one charge's structure is then given the other charge and relaxed. Each method relaxed both states at those spins, and followed each along the line through the minima, with closed shells kept unpolarised. Lower electronic states were searched for at both minima's structures, and not at the other points. The points take a looser SCF tolerance than the default, which moved a test's energy by under 0.2 meV. Where the carrier leaves its orbital on the defect, the difference of the two curves is extended as a straight line. Levels have Kumagai and Oba's correction (Phys. Rev. B 89, 195205), and count from that method's own band edges. The ions beyond the cell are added, as a second vibration that a point charge displaces, to the relaxation energies, Huang–Rhys factors, light, barriers and cross-sections. Cross-sections follow Alkauskas, Yan and Van de Walle (Phys. Rev. B 90, 075202), on each method's anharmonic curves. All take HSE06's electron–phonon coupling with the bands within 26 meV of the edge, uncorrected for the cell's charge, and a point charge's Sommerfeld factor at HSE06's harmonic mean mass. That analysis is by our own code. There is no spin–orbit coupling, dispersion term, vibrational entropy or narrowing of the gap by vibrations.", "lab_check": {"result": "This kind missed most of the marks that were set before it was compared with measurements. Only its levels passed. The figures are HSE06's, mostly for Si, Ge and GaN, and no gate oxide or silicon nitride was checked.", "levels": "Passed in HSE06 and DD-r²SCAN, and missed in the other two. 55 of 57 were found, and missed by 0.13 eV on average (10% of the gap), and by up to 0.67. DD-r²SCAN's missed by 0.13, HISS's by 0.18 and r²SCAN's by 0.28. Differences within a host missed by 0.14 eV, which is 90% of their mean size, though those over 0.2 eV had the right sign in 93% of pairs. The only three in oxides (Ga₂O₃ and ZnO) were all about 0.4 eV too shallow (34 to 71% of their depth). HSE06's gaps of GaN and AlN are 8% too narrow, and the other hybrids' 5 to 16% too wide. Oxides' gaps may be further off.", "relaxation_energies": "Missed. 20 were too large by 0.17 eV on average (53% of the measured mean), as an offset and not a factor, and the other hybrids' were larger still. In GaN about 0.07 eV of that comes from how the measured ones are defined. Changes within a host were good to 28%, and those over 0.1 eV had the right sign in 96% of pairs. Ten phonon energies were 37% too low, largely as they leave out the ions beyond the cell.", "light": "Missed. All 16 energies were too low, by 0.45 eV on average (17%; DD-r²SCAN's missed by 12% and HISS's by 11%) and by up to 1.3 in ZnO, though changes over 0.2 eV within a host all had the right sign. Ten widths in GaN were within 11% on average, but their order was unreliable.", "cross_sections": "Missed badly. 30 of 44 got a value. The 16 that release under three times their relaxation energy were off by a median factor of 10, and by up to 10⁵. The other 14 were off by a median factor of about 6,000, and by up to 10¹⁰ or more, nearly all too low, as were all 7 at attractive centres.", "barriers": "Missed. The cross-sections' own had a value for only 11, which missed by 0.02 eV on average, or as much as their size. Of the 16 classical barriers on the curves, 8 were under 0.1 eV, and the rest were 0.12 to 2.3 eV. So a high barrier or a small cross-section here doesn't show that the real capture is slow."}, "known_error": "A random sample, of 69 levels of 25 defects, was repeated in HSE06 in a cell about twice as large, at one k-point. In gaps over 2 eV the levels moved by 0.3% of the gap on average, the relaxation energies by 1.5% of their mean and the barriers by 5% of theirs. In narrower gaps those were 1.3%, 7% and 27%, the last mostly in a few cases. Cross-sections typically moved under twofold, but at worst by over 10⁵ (in Ge). By the later, fuller set of those repeats, about one in nine distances between the minima, and one in seven Huang–Rhys factors, moved by 10% or more. Searching 26 crossings in all coordinates changed their barriers by about 20% of their mean, and lowered 5 by over 0.1 eV. In a small cell, VASP's HSE06 repeated 172 sums of the two relaxation energies to 0.3% of their mean in the wider gaps, and to 0.5% in the narrower. In one more it ended in another electronic state, and was 55% higher. A barrier that rests on an extended curve is rough. Searching 61 defects again, with three times the random moves, found a lower state at 7 of their 183 stable charges (4%).", "definitions": "Q is the mass-weighted distance along the straight line from the higher charge's minimum (x = 0) to the lower's (x = 1). A charge's relaxation energy is its energy at the other's structure above its own minimum. Its phonon energy is from the cell's curvature along Q about that minimum, and its Huang–Rhys factor counts the phonons in its relaxation. A barrier on the curves is the least classical energy at which the two states meet, with the carrier at its band's edge. Tunnelling or a crossing off the line can make a real activation energy far lower, and a repulsive centre's field adds to it. Marcus's is (released − λ)²/4λ, for the mean relaxation energy λ, where the two are within twofold. A capture is inverted if it releases more than the final charge's relaxation energy. Light's energies are vertical ones, between the level and that band's edge. They're given where they lie in the gap and both charges keep the carrier on the defect, and don't show that it glows. A width is at half height, for a Gaussian. It takes one vibration along the line for all those in the cell, and so is narrower than they would give wherever soft and stiff ones both take part. A cross-section is for direct capture by many phonons alone, into one final structure, and is the coefficient over √(3kT/m), with the density-of-states mass. It leaves out capture through excited or hydrogen-like states, other vibrations, Auger capture and light, so a real one can be far larger. The carrier is taken to be in its band, though many oxides trap holes by themselves. A host's atom between the sites, with an empty site beside it, has sometimes just swung aside by about 1 Å, with its bonds whole. A small v is a vacancy.", "band_gap_eV": {"HSE06": 8.11, "DD-r²SCAN": 10.15, "HISS": 9.45, "r²SCAN": 7.15}, "level_above_valence_band_eV": {"HSE06": 6.47, "DD-r²SCAN": 7.51, "HISS": 7.14, "r²SCAN": 5.64}, "distance_between_the_minima_u½Å": {"HSE06": 2.81, "DD-r²SCAN": 2.83, "HISS": 2.76, "r²SCAN": 2.95}, "longest_move_of_an_atom_Å": {"HSE06": 0.26, "DD-r²SCAN": 0.26, "HISS": 0.25, "r²SCAN": 0.27}, "part_of_each_relaxation_energy_from_ions_beyond_the_cell_eV": 0.39, "states": [{"charge": 1, "net_spin_μB": 0, "structure_in_HSE06": "One Hf lies on a 6-fold site of Al, with 6 O at 1.99 to 2.09 Å. One Y lies 0.43 Å from a 6-fold site of Al, with 9 O at 2.05 to 2.97 Å. Those two atoms are 3.11 Å apart.", "relaxation_energy_eV": {"HSE06": 1.41, "DD-r²SCAN": 1.49, "HISS": 1.46, "r²SCAN": 1.42}, "phonon_energy_meV": {"HSE06": 32, "DD-r²SCAN": 33, "HISS": 34, "r²SCAN": 31}, "Huang_Rhys_factor": {"HSE06": 35.0, "DD-r²SCAN": 37.0, "HISS": 35.0, "r²SCAN": 37.0}}, {"charge": 0, "net_spin_μB": 1, "structure_in_HSE06": "One Hf lies on a 6-fold site of Al, with 6 O at 2.04 to 2.14 Å. One Y lies on a 6-fold site of Al, with 6 O at 2.09 to 2.28 Å. Those two atoms are 2.83 Å apart.", "relaxation_energy_eV": {"HSE06": 1.35, "DD-r²SCAN": 1.41, "HISS": 1.4, "r²SCAN": 1.34}, "phonon_energy_meV": {"HSE06": 34, "DD-r²SCAN": 35, "HISS": 35, "r²SCAN": 33}, "Huang_Rhys_factor": {"HSE06": 32.0, "DD-r²SCAN": 33.0, "HISS": 32.0, "r²SCAN": 32.0}}], "electron_capture": {"reaction": "Hf_Al–Y_Al(+1) + e⁻ → Hf_Al–Y_Al(0)", "centre": "attractive", "energy_released_eV": {"HSE06": 1.64, "DD-r²SCAN": 2.64, "HISS": 2.3, "r²SCAN": 1.51}, "barrier_rests_on_an_extended_curve_in": "HSE06, DD-r²SCAN and r²SCAN", "barrier_on_the_curves_eV": {"HSE06": 0.02, "r²SCAN": 0.01}, "Marcus's_barrier_eV": {"HSE06": 0.01, "DD-r²SCAN": 0.24, "HISS": 0.13, "r²SCAN": 0.0}, "emitted_light_eV": {"HSE06": 0.3, "DD-r²SCAN": 1.23, "HISS": 0.9, "r²SCAN": 0.17}, "its_width_at_0_K_eV": {"DD-r²SCAN": 0.63, "HISS": 0.63}, "absorbed_light_that_frees_the_carrier_eV": {"HSE06": 3.05, "DD-r²SCAN": 4.12, "HISS": 3.77, "r²SCAN": 2.92}, "doubts_on_the_cross_section": "A value over 1.1e-13 cm² passes what s-wave scattering allows at 300 K, so it only shows that the capture is very fast.", "direct_multiphonon_cross_section_at_300_K_cm²": {"HSE06": 1.4e-13, "DD-r²SCAN": 3.5e-16, "HISS": 5.4e-15, "r²SCAN": 2e-13}, "its_range_among_the_hybrids_in_decades": 2.6, "in_HSE06": {"coupling_eV_per_u½Å": 0.048, "coupling_taken_at": "Hf_Al–Y_Al(0)", "Sommerfeld_factor_at_300_K": 10.0, "coefficient_at_300_K_cm³_per_s": 2.6e-06, "cross_section_cm²": {"150 K": 2.5e-13, "450 K": 9.4e-14}, "its_activation_energy_near_300_K_eV": -0.02}}, "hole_capture": {"reaction": "Hf_Al–Y_Al(0) + h⁺ → Hf_Al–Y_Al(+1)", "centre": "neutral", "energy_released_eV": {"HSE06": 6.47, "DD-r²SCAN": 7.51, "HISS": 7.14, "r²SCAN": 5.64}, "barrier_on_the_curves_eV": {"HSE06": "over 2.5", "DD-r²SCAN": "over 2.5", "HISS": "over 2.5", "r²SCAN": "over 2.5"}, "Marcus's_barrier_eV": {"HSE06": "over 2.5", "DD-r²SCAN": "over 2.5", "HISS": "over 2.5", "r²SCAN": "over 2.5"}, "emitted_light_eV": {"HSE06": 5.06, "DD-r²SCAN": 6.02, "HISS": 5.68, "r²SCAN": 4.23}, "its_width_at_0_K_eV": {"HSE06": 0.65, "DD-r²SCAN": 0.67, "HISS": 0.66, "r²SCAN": 0.64}, "absorbed_light_that_frees_the_carrier_eV": {"HSE06": 7.81, "DD-r²SCAN": 8.92, "HISS": 8.54, "r²SCAN": 6.98}, "doubts_on_the_cross_section": "In HSE06 the capture releases over three times its relaxation energy, where one vibration gives far too little, and other routes usually take over.", "direct_multiphonon_cross_section_at_300_K_cm²": {"HSE06": "under 1e-24", "DD-r²SCAN": "under 1e-24", "HISS": "under 1e-24", "r²SCAN": "under 1e-24"}, "in_HSE06": {"coupling_eV_per_u½Å": 0.028, "coupling_taken_at": "Hf_Al–Y_Al(+1)", "Sommerfeld_factor_at_300_K": 1.0}}, "agreement_between_methods": {"the_level_lies": {"in the gap's upper half": "HSE06, DD-r²SCAN, HISS and r²SCAN"}, "the_lower_barrier_on_the_curves_is": {"the electron's": "HSE06, DD-r²SCAN, HISS and r²SCAN"}, "the_electron's_capture_is": {"inverted": "HSE06, DD-r²SCAN, HISS and r²SCAN"}, "the_hole's_capture_is": {"inverted": "HSE06, DD-r²SCAN, HISS and r²SCAN"}, "range_of_λ_among_the_hybrids_as_percent_of_its_mean": 5}, "atoms_in_HSE06": {"orbital_that_takes_the_carrier": "By Löwdin's projections at x = 0.5 and one k-point, which can make like atoms differ, it has 64% on Hf1 (mostly d) and 15% on Y1 (mostly d), and 1% on the half of the atoms that is furthest from the defect.", "bonds_and_near_distances_that_change_most_Å_from_+1_to_0": ["Hf1–Y1 3.11 → 2.83", "O10–Y1 2.973 → 3.250", "O11–Y1 2.973 → 3.250", "O12–Y1 2.973 → 3.250", "O9–Y1 2.355 → 2.282", "O7–Y1 2.355 → 2.282", "O8–Y1 2.355 → 2.282"], "columns": "atom | place at x = 0, in Å from the defect's middle | move to x = 1, in Å | moments at x = 0 and 1, in μB | Bader charges likewise", "nearest_atoms": ["Hf1 | 0.00 0.00 1.56 | 0.00 0.00 -0.03 | 0.00 0.53 | 2.74 2.30", "Y1 | 0.00 0.00 -1.56 | 0.00 0.00 0.26 | 0.00 0.17 | 2.21 2.08", "O1 | -0.80 1.61 2.41 | -0.01 0.05 -0.01 | 0.00 0.02 | -1.60 -1.64", "O2 | 1.80 -0.11 2.41 | 0.05 -0.02 -0.01 | 0.00 0.02 | -1.60 -1.64", "O3 | -0.99 -1.50 2.41 | -0.04 -0.03 -0.01 | 0.00 0.02 | -1.60 -1.64", "O4 | -1.09 1.67 -2.00 | 0.01 -0.04 -0.02 | 0.00 0.01 | -1.65 -1.66", "O5 | -0.90 -1.78 -2.00 | 0.03 0.03 -0.02 | 0.00 0.01 | -1.65 -1.66", "O6 | 2.00 0.11 -2.00 | -0.04 0.01 -0.02 | 0.00 0.01 | -1.65 -1.66", "O7 | 0.80 -1.37 0.19 | 0.04 -0.11 0.04 | 0.00 0.03 | -1.58 -1.61", "O8 | -1.58 -0.01 0.19 | -0.12 0.02 0.04 | 0.00 0.03 | -1.58 -1.61", "O9 | 0.79 1.37 0.19 | 0.08 0.09 0.04 | 0.00 0.03 | -1.58 -1.61", "O10 | -1.61 -0.10 -4.05 | -0.02 -0.01 -0.05 | 0.00 0.00 | -1.72 -1.73", "O11 | 0.72 1.45 -4.05 | 0.01 0.02 -0.05 | 0.00 0.00 | -1.72 -1.73", "O12 | 0.90 -1.35 -4.05 | 0.02 -0.02 -0.05 | 0.00 0.00 | -1.72 -1.73"]}, "curves_in_HSE06": {"columns": "x | Q in u½Å | the cell's energy in eV above its own minimum, of Hf_Al–Y_Al(+1) | of Hf_Al–Y_Al(0). Brackets mark a point that the curve leaves out, as one charge's electrons are changing their state there or before it, and a dash one that wasn't obtained.", "points": ["-1.64 | -4.60 | 2.617 | –", "-1.21 | -3.40 | 1.406 | –", "-0.79 | -2.23 | 0.601 | (2.381)", "-0.38 | -1.06 | 0.137 | (1.673)", "0.00 | 0.00 | 0.000 | 0.951", "0.25 | 0.70 | 0.061 | 0.555", "0.50 | 1.41 | 0.248 | 0.256", "0.75 | 2.11 | 0.564 | 0.066", "1.00 | 2.81 | 1.015 | 0.000", "1.37 | 3.85 | 1.929 | 0.156", "1.71 | 4.82 | 3.081 | 0.618", "2.06 | 5.78 | 4.502 | 1.418", "2.40 | 6.76 | 6.235 | 2.620"]}, "host_crystal": {"primitive_cell_Å": ["-4.7596 0.0000 0.0000", "2.3798 -4.1219 0.0000", "-2.3798 1.3740 4.3321"], "supercell_matrix": [[-2, -3, -1], [0, 2, -1], [3, 0, -1]], "nearest_image_Å": 12.7, "means_over_directions_in_r²SCAN": {"optical_permittivity": 3.1, "static_permittivity": 10.1, "mean_longitudinal_optical_phonon_meV": 108}, "masses_of_one_band_and_valley_in_HSE06": {"electron": {"density_of_states": 0.38, "harmonic_mean": 0.38}, "hole": {"density_of_states": 2.1, "harmonic_mean": 0.9}}}, "run_times": ["HSE06 relaxation and search for lower electronic states in our DFT code, 3 runs (190 atoms): 21 to 27 s each on one H100.", "HSE06 in our DFT code: both charges' relaxations, the points of both curves, and the searches for lower electronic states (190 atoms): 166 s on one H100.", "HSE06 relaxation of the perfect supercell, and band edges in the primitive cell, in our DFT code (190 atoms): 22 s on one H200.", "HSE06 electron–phonon couplings with the band edges in our DFT code (190 atoms): 104 s on one H100.", "DD-r²SCAN in our DFT code: both charges' relaxations, the points of both curves, and the searches for lower electronic states (190 atoms): 227 s on one H100.", "DD-r²SCAN relaxation of the perfect supercell, and band edges in the primitive cell, in our DFT code (190 atoms): 14 s on one H200.", "HISS in our DFT code: both charges' relaxations, the points of both curves, and the searches for lower electronic states (190 atoms): 253 s on one H100.", "HISS relaxation of the perfect supercell, and band edges in the primitive cell, in our DFT code (190 atoms): 28 s on one H200.", "r²SCAN in our DFT code: both charges' relaxations, the points of both curves, and the searches for lower electronic states (190 atoms): 679 s on 32 vCPUs (AMD EPYC 9755).", "r²SCAN relaxation of the perfect supercell, and band edges in the primitive cell, in our DFT code (190 atoms): 12 s on 32 vCPUs (AMD EPYC)."]}